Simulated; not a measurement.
{"fragment": "CH2NH", "formula": "CH3N", "face": "NiSi(010)", "about": "Part of a network of reactions for the thermal atomic layer deposition of NiSi on itself. The slab was cut from the crystal at rev-vdW-DF2's lattice (a = 5.156, b = 3.364, c = 5.600 Å), and is 6.7 Å thick, with its lowest 40% of atoms held and Ni and Si outermost. In rev-vdW-DF2 its surface energy is 16% above that of the lowest face that was tried, (111), at chemical potentials midway between those of the film's equilibria with its two neighbouring solids. In rev-vdW-DF2's tests of this slab with Cl, CO and an adatom, a finer k-mesh than the energies' moved an energy of adsorption by up to 0.01 eV (0.9%), a wider cell (where the site was the same) by 0.05 eV (3.9%), and more held layers by 0.03 eV (2.3%), where the percentages are of those energies' mean size. Large adsorbates in the wide cell also shift the top atoms sideways, by up to 0.5 Å, which those tests don't cover. ", "method": "Plane-wave PAW DFT. rev-vdW-DF2 made the structures and vibrations, from starts that learned potentials proposed, and r²SCAN+rVV10, optB88-vdW and RPBE are single points on those structures. optB88-vdW is close kin to rev-vdW-DF2, so their agreement shows little, and RPBE has no dispersion, so it binds large fragments too weakly. A star marks what is adsorbed. Each fragment is alone in its cell on a clean face, where a film that grows is crowded and rough. Energies are electronic, with no zero-point energy unless they say so. The slab is Ni40Si40, with its lowest 32 atoms held, in a cell of 1.16 nm² by 22.5 Å, with a dipole correction. Its k-mesh is 2×2 shifted for structures and 3×3 shifted for energies, which are extrapolated from a Gaussian smearing of 0.2 eV. Each energy had a search for lower electronic states. rev-vdW-DF2's also tested for a magnet, and the other methods have spin only where it found one. Free molecules and solids were relaxed in rev-vdW-DF2 too, in cells and meshes of their own, and each method has one cutoff for them and the slab. Atoms count as bonded within 1.22 times the sum of their covalent radii plus 0.1 Å, and hollows of different stacking aren't told apart. Wavenumbers are with the slab held still, so by the reduced mass the stretch of a bond to one of its atoms is too low, by up to about half where that atom is much the lighter.", "search": "The learned potential PET-MAD relaxed 40 starts, which were made by docking it at random sites. It then tried 16 changes to the lowest. Another learned potential relaxed 96 more starts. DFT relaxed 3 of the proposed structures.", "known_errors": ["Against 9 binding energies of H, O and small molecules on Ru, Rh and Ir, derived from measurements, the mean absolute error was 0.33 eV (29% of the mean size) in rev-vdW-DF2, 0.49 (43%) in r²SCAN+rVV10, 0.33 (29%) in optB88-vdW and 0.29 (25%) in RPBE. In rev-vdW-DF2, all of them were too strong. RPBE's error is mostly that of NH₃ and two alkanes, which it binds too weakly or not at all. In rev-vdW-DF2, 7 differences between them of over 0.2 eV (0.61 on average) were 25% off, and 100% had the right sign. So rev-vdW-DF2 missed our pass mark (0.2 eV and 25%, with differences under 50% off and 85% right in sign). Trends between faces are barely tested. No measured case had a halogen, a precursor or a large ligand, or was on Mo or a compound.", "A random 75 early fragments were searched again, about three times as hard and from another seed. In rev-vdW-DF2 that found a state over 0.1 eV lower (3% of a mean formation energy) in 6 of them, by at most 0.8 eV. The larger ones among them had had about 50 to 65 starts on PET-MAD, where later ones have 112."], "adsorption_energy_eV": {"reaction": "CH2NH(g) → CH2NH*", "rev-vdW-DF2": -2.48, "r²SCAN+rVV10": -2.87, "optB88-vdW": -2.43, "RPBE": -1.71, "range": "1.16 eV, 49% of their mean size (0.44 eV without RPBE)", "signs": "agree"}, "formation_energy_eV": {"reaction": "CH4(g) + NH3(g) → CH2NH* + 2 H2(g)", "rev-vdW-DF2": -0.07, "r²SCAN+rVV10": -0.19, "optB88-vdW": -0.09, "RPBE": 0.75, "range": "0.94 eV, 342% of their mean size (0.12 eV without RPBE)", "signs": "differ, but only by RPBE's"}, "desorption": {"about": "Whole, by detailed balance with an ideal gas, assuming that every collision sticks with no barrier, on 15 sites a nm². It may react sooner. The adsorbate's atoms vibrate harmonically on a rigid slab, with imaginary modes and those under 50 cm⁻¹ raised to that, which understates the entropy of what is loosely bound.", "°C": [200, 300, 400], "rev-vdW-DF2_zero_point_change_on_adsorbing_eV": 0.09, "free_energy_of_adsorption_at_10_Pa_eV": {"rev-vdW-DF2": [-1.1, -0.82, -0.55], "r²SCAN+rVV10": [-1.49, -1.22, -0.94], "optB88-vdW": [-1.05, -0.78, -0.5], "RPBE": [-0.33, -0.05, 0.22]}, "log10_rate_constant_per_s": {"rev-vdW-DF2": [-7.5, -3.1, 0.0], "r²SCAN+rVV10": [-11.7, -6.6, -3.0], "optB88-vdW": [-7.0, -2.7, 0.3], "RPBE": [0.7, 3.7, 5.8], "range": [12.4, 10.3, 8.8], "range_without_RPBE": [4.7, 3.9, 3.3]}}, "in_rev-vdW-DF2": {"bonded": "C to 1 Si; N to 1 Ni and 1 Si", "bonds_to_the_slab_Å": {"C1–Si(s)": [1.93], "N4–Si(s)": [1.79], "N4–Ni(s)": [2.17]}, "own_bonds_Å": {"C1–H2": 1.1, "C1–H3": 1.1, "C1–N4": 1.47, "N4–H5": 1.02}, "bader_charge_e": -1.27, "bader_charges_e": {"C1": -0.31, "H2": 0.02, "H3": 0.02, "N4": -1.37, "H5": 0.37}, "work_function_eV": {"clean": 5.01, "with_it": 4.51}, "d_band_centre_of_the_bonded_atoms_when_clean_eV": -1.77, "largest_move_of_a_slab_atom_Å": 0.15, "wavenumbers_cm-1": "148 250 336 485 589 682 729 1008 1120 1158 1291 1407 2905 2949 3367", "poses_and_their_eV_above_it_on_the_structures_mesh": [["C to 1 Si; N to 1 Ni and 1 Si", 0.0], ["C to 1 Si; N to 1 Si", 0.25]], "structure_Å": "C1 0.00 0.00 1.66; H2 -0.76 -0.50 2.28; H3 0.35 0.90 2.20; N4 1.14 -0.90 1.40; H5 1.57 -1.26 2.26; Si(s) -0.89 0.57 0.04; Si(s) 1.23 -1.95 -0.05; Ni(s) 2.69 -0.23 0.03"}, "run_times": ["a search for a fragment's poses with the learned potential PET-MAD (85 atoms): 200 s on 16 vCPUs (AMD EPYC).", "relaxations with a learned potential, and not DFT (85 atoms): 18 s on one shared H100.", "rev-vdW-DF2 relaxation of a slab, 4 runs (80 to 85 atoms): 40 to 120 s each on 16 vCPUs (AMD EPYC, Intel Xeon).", "rev-vdW-DF2 single point on a slab, with a search for lower electronic states, 3 runs (80 to 85 atoms): 25 to 305 s each on 16 vCPUs (AMD EPYC, Intel Xeon).", "r²SCAN+rVV10 single point on a slab, with a search for lower electronic states, 2 runs (80 to 85 atoms): 243 to 390 s each on 16 vCPUs (Intel Xeon).", "optB88-vdW single point on a slab, with a search for lower electronic states, 2 runs (80 to 85 atoms): 48 to 49 s each on 16 vCPUs (AMD EPYC, Intel Xeon).", "RPBE single point on a slab, with a search for lower electronic states, 2 runs (80 to 85 atoms): 28 to 66 s each on 16 vCPUs (AMD EPYC, Intel Xeon).", "rev-vdW-DF2 force constants of an adsorbate by finite differences in the DFT code (85 atoms): 1,276 s on 16 vCPUs (Intel Xeon)."]}